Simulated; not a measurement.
{"formula": "Ca3Ga4", "space_group": "Immm", "property": "plasma frequency and Fermi velocity", "method": {"name": "r²SCAN", "program": "The DFT code and BoltzTraP2 26.3.1", "known_error": "In our tests on 28 metals, its plasma frequencies missed the measured ones by 13% in the median and were mostly too high, most of all in the magnets Fe and FeSn, at 1.7 and 2.6 times the measured."}, "notes": ["BoltzTraP2 interpolated the bands from 1331 irreducible k-points. The sums over the Fermi surface are at 300 K, without spin–orbit coupling. The plasma frequency is Drude's, unscreened. All electrons are taken to have one mean free path λ, which isn't calculated. Correlations that make electrons heavier are left out."], "structure": {"cell": {"a": 4.362, "b": 4.267, "c": 18.609}, "sites": [["Ca", "2a", 0, 0, 0], ["Ca", "4j", 0.5, 0, 0.3147], ["Ga", "4i", 0, 0, 0.434], ["Ga", "4j", 0.5, 0, 0.1378]], "relaxed_in": "r²SCAN", "starting_structure": "a calculated one from the Alexandria database"}, "values": {"plasma_frequency_eV": 3.5, "rms_fermi_velocity_1e5_m_per_s": 4.65, "resistivity_times_mean_free_path_1e-16_ohm_m2": 20.2, "lowest_plasma_frequency_eV": 2.17, "highest_plasma_frequency_eV": 4.56, "resistivity_times_mean_free_path_along_best_axis_1e-16_ohm_m2": 13.0, "resistivity_times_mean_free_path_along_worst_axis_1e-16_ohm_m2": 44.4}, "ground_state": {"method": "r²SCAN", "program": "dft", "energy_above_hull_meV_per_atom": 12, "magnetic_order": "none"}, "notes_on_the_results": {"notes": ["The plasma frequency is 4.56 eV along a, 3.34 along b and 2.17 along c, with a root mean square of 3.50. On their own k-mesh, these sums have 0.54 states per eV and atom at the Fermi level.", "The resistivity times λ is 13.0 × 10⁻¹⁶ Ω m² along a, 20.3 along b and 44.4 along c, with a harmonic mean of 20.2."]}, "run_times": {"this_property": ["r²SCAN single point with band energies (7 atoms, 243 k-points, bands at 82 k-points): 17 s on 4 vCPUs (AMD EPYC).", "r²SCAN single point with band energies, 6 runs (7 atoms, 243 k-points): from 10 s (bands at 192 k-points) to 36 s (bands at 1,331 k-points) on 16 vCPUs (AMD EPYC), summing to 1.8 min.", "BoltzTraP2, band interpolation and Boltzmann transport, 4 runs (7 atoms, 6 bands): from 4 s (82 irreducible k-points) to 12 s (1,331 irreducible k-points) on 4 vCPUs (AMD EPYC), summing to 26 s.", "Together these used 31 vCPU-minutes."]}}